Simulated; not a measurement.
{"formula": "Ac2AsH2I", "space_group": "P-3m1", "property": "band gap", "method": {"name": "HSE06, without phonons or spin–orbit coupling, but for the values that name the coupling", "program": "dft", "known_error": "In our tests on 150 semiconductors to which it gave 1 to 4 eV, HSE06 missed the measured gap by 0.3 eV on average, and was up to about 1 eV too narrow in ionic ones."}, "notes": ["The change that spin–orbit coupling makes to the gap is from HSE06 made self-consistent with it."], "values": {"band_gap_eV": 2.17, "gap_type": "indirect", "valence_top_at": "Γ", "conduction_bottom_at": "M", "least_direct_gap_eV": 2.3, "least_direct_gap_at": "Γ", "band_gap_with_spin_orbit_eV": 2.12, "least_direct_gap_with_spin_orbit_eV": 2.27}, "structure": {"cell": {"a": 4.361, "c": 9.03}, "sites": [["Ac", "2d", "1/3", "2/3", 0.2109], ["As", "1a", 0, 0, 0], ["H", "2d", "1/3", "2/3", 0.7533], ["I", "1b", 0, 0, 0.5]], "relaxed_in": "r²SCAN", "starting_structure": "a calculated one from the Alexandria database"}, "ground_state": {"method": "r²SCAN", "program": "dft", "energy_above_hull_meV_per_atom": 0, "band_gap_eV": 1.96, "band_gap_with_spin_orbit_eV": 1.92, "magnetic_order": "none"}, "run_times": {"this_property": ["HSE06 single point with band energies (6 atoms, 81 k-points, bands at 5 k-points): 31 s on 16 vCPUs (Intel Xeon).", "HSE06 single point (6 atoms, 36 k-points): 11 s on 16 vCPUs (Intel Xeon).", "HSE06+SOC single point (6 atoms, 36 k-points): 11 min on 16 vCPUs (AMD EPYC).", "Together these used 3.0 vCPU-hours."]}}